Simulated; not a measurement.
{"formula": "Sn2P2S6", "space_group": "P2_1/c", "property": "Bader charges", "method": {"name": "r²SCAN, with Bader's analysis of the density", "program": "our DFT code", "known_error": "In our tests on over 100 crystals, our DFT code's and VASP's mean charges of an element differed by 0.01 e in the median, and by about 0.3 e at most, in perchlorates, where our DFT code's match a calculation with all the electrons."}, "notes": ["A Bader charge is not an oxidation state: in a salt it's usually smaller, and in an alloy it also counts how the atoms share the space.", "Our own script averages the atoms' charges, and gives any maximum of the density on a bond between two like atoms of a non-metal or metalloid to those atoms.", "The values leave out spin–orbit coupling.", "The remaining notes are on the crystal's structure and ground state.", "A real form can lie above another if it is made at high pressure or temperature. DFT can also misrank two forms, as r²SCAN puts rutile above anatase, and hcp Co above bcc.", "The gap in r²SCAN is typically 20 to 30% too narrow, by our tests."], "caution": "The crystal's structure or ground state is in some doubt; see the notes after the results.", "structure": {"cell": {"a": 6.578, "b": 7.645, "c": 11.519, "beta": 123.82}, "sites": [["Sn", "4e", 0.2404, 0.1492, 0.2836], ["P", "4e", 0.1239, 0.6053, 0.071], ["S", "4e", 0.0976, 0.202, 0.9402], ["S", "4e", 0.2982, 0.6877, 0.9793], ["S", "4e", 0.3537, 0.0003, 0.7623]], "relaxed_in": "r²SCAN", "starting_structure": "a calculated one from the Materials Project"}, "values": {"mean_charges_e": {"Sn": 1.15, "P": 1.32, "S": -0.82}, "mean_basin_volumes_Å3": {"Sn": 23.9, "P": 10.9, "S": 28.5}}, "ground_state": {"method": "r²SCAN", "program": "our DFT code", "energy_above_hull_meV_per_atom": 7, "magnetic_order": "none"}, "notes_on_the_results": {"notes": ["The remaining notes are on the crystal's structure and ground state.", "The crystal lies 7 meV per atom above another structure of this formula, a measured one (COD 7222638) in space group Pc."]}, "run_times": {"this_property": ["Our DFT code, r²SCAN single point with Bader charges (20 atoms, 80 k-points): 11 s on 16 vCPUs (AMD EPYC)."]}}